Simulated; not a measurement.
{"formula": "Sr2AgAu6Zn", "space_group": "C2/m", "property": "plasma frequency and Fermi velocity", "method": {"name": "r²SCAN", "program": "The DFT code and BoltzTraP2 26.3.1", "known_error": "In our tests on 28 metals, its plasma frequencies missed the measured ones by 13% in the median and were mostly too high, most of all in the magnets Fe and FeSn, at 1.7 and 2.6 times the measured."}, "notes": ["BoltzTraP2 interpolated the bands from 1877 irreducible k-points. The sums over the Fermi surface are at 300 K, without spin–orbit coupling. The plasma frequency is Drude's, unscreened. All electrons are taken to have one mean free path λ, which isn't calculated. Correlations that make electrons heavier are left out."], "values": {"plasma_frequency_eV": 4.15, "rms_fermi_velocity_1e5_m_per_s": 6.69, "resistivity_times_mean_free_path_1e-16_ohm_m2": 19.8, "lowest_plasma_frequency_eV": 3.42, "highest_plasma_frequency_eV": 4.92, "resistivity_times_mean_free_path_along_best_axis_1e-16_ohm_m2": 14.4, "resistivity_times_mean_free_path_along_worst_axis_1e-16_ohm_m2": 27.9}, "structure": {"cell": {"a": 12.783, "b": 5.495, "c": 9.096, "beta": 132.5}, "sites": [["Sr", "4i", 0.2608, 0, 0.8072], ["Ag", "2a", 0, 0, 0], ["Au", "4i", 0.2512, 0, 0.3959], ["Au", "8j", -0.0027, 0.249, 0.7359], ["Zn", "2d", 0, 0.5, 0.5]], "relaxed_in": "r²SCAN", "starting_structure": "a calculated one from the Alexandria database"}, "ground_state": {"method": "r²SCAN", "program": "dft", "energy_above_hull_meV_per_atom": 89, "magnetic_order": "none"}, "notes_on_the_results": {"notes": ["The plasma frequency is 4.92 eV along b, 3.98 at 15° from c and 3.42 at 15° from the normal to the bc plane, with a root mean square of 4.15. On their own k-mesh, these sums have 0.35 states per eV and atom at the Fermi level.", "The resistivity times λ is 14.4 × 10⁻¹⁶ Ω m² along b, 21.8 at 15° from c and 27.9 at 15° from the normal to the bc plane, with a harmonic mean of 19.8."]}, "run_times": {"this_property": ["r²SCAN single point with band energies, 8 runs (10 atoms, 180 k-points): from 7 s (bands at 94 k-points) to 36 s (bands at 938 k-points) on 16 vCPUs, summing to 3.0 min.", "BoltzTraP2, band interpolation and Boltzmann transport, 4 runs (10 atoms, 5 bands): from 5 s (94 irreducible k-points) to 16 s (1,877 irreducible k-points) on 4 vCPUs (AMD EPYC), summing to 32 s.", "Together these used 50 vCPU-minutes."]}}